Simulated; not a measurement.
{"formula": "W3MoSe6S2", "space_group": "P3m1", "property": "lattice thermal conductivity", "of": {"temperature_K": 300}, "method": {"name": "the phonons' Boltzmann equation with three-phonon, four-phonon and isotope scattering, and wave-like tunnelling between branches, on forces from r²SCAN+rVV10", "program": "The DFT code, phono3py 4.13 and FourPhonon 1.3, with our own scripts for the force constants", "known_error": "In our test of r²SCAN+rVV10 near 300 K on 14 crystals of layers or chains, and none of molecules, it was typically a factor of 1.4 from the measured value, and mostly too high."}, "notes": ["W and Mo are ordered here on sites with like surroundings, over which a real sample may mix them at random. The conductivity is the ordered model's. Scattering by disorder is left out, so the disordered alloy's may be several times lower, above all where it mixes unlike masses.", "The conductivity is a mean over directions, for the perfect lattice as it is at 0 K, whether or not that survives to this temperature.", "The force constants were fitted to the forces in 118 randomly displaced supercells, with Born charges found by perturbation theory with r²SCAN.", "Across weak bonds the value is the least sure: in three layered crystals, other random supercells moved it by 11 to 24%, and the ratio of the best direction to the worst by up to 37%.", "The strongest bonds set the cubic forces' share, which says little of a loosely held atom.", "The carriers' medians are weighted by the heat that each mode carries, and that of the free path needn't be the product of the other two. These medians follow whichever modes still carry the heat, so more scattering can raise them.", "The carriers' speed along a direction is only its part that way, and the figures that name no direction are of the mean.", "Branches are counted from the lowest at each wavevector.", "The phonons' mesh has 675 wavevectors, and a listed mode's share of the heat is that of all its equivalent wavevectors together. The modes nearest Γ also stand for the longer waves that the mesh misses, so their shares, and those of the lowest frequencies, depend on the mesh.", "The grains' walls are taken to scatter every phonon. The values by axis within one grain include tunnelling.", "An element's sites are numbered in the order in which the structure lists them.", "Wavevectors q are in the reciprocal axes of the conventional cell.", "The values leave out spin–orbit coupling."], "caution": "The crystal's structure or ground state is in some doubt; see the notes after the results.", "structure": {"cell": {"a": 3.266, "c": 25.963}, "sites": [["W", "1a", 0, 0, 0], ["W", "1a", 0, 0, 0.5003], ["W", "1b", "1/3", "2/3", 0.2459], ["Mo", "1b", "1/3", "2/3", 0.7543], ["Se", "1a", 0, 0, 0.1813], ["Se", "1a", 0, 0, 0.3105], ["Se", "1a", 0, 0, 0.69], ["Se", "1a", 0, 0, 0.8187], ["Se", "1b", "1/3", "2/3", 0.4357], ["Se", "1b", "1/3", "2/3", 0.565], ["S", "1b", "1/3", "2/3", 0.059], ["S", "1b", "1/3", "2/3", 0.941]], "relaxed_in": "r²SCAN+rVV10", "starting_structure": "a calculated one from the Alexandria database"}, "values": {"conductivity_W_per_m_K": 49, "conductivity_by_axis_W_per_m_K": {"a": 72, "b": 72, "c": 1.4}, "isotopically_pure_conductivity_W_per_m_K": 55, "conductivity_in_100_nm_grains_W_per_m_K": 18, "conductivity_by_axis_within_one_100_nm_grain_W_per_m_K": {"a": 26, "b": 26, "c": 0.35}, "frequency_below_which_heat_is_carried_in_100_nm_grains_cm-1": {"50%": 91, "90%": 136}, "percent_of_heat_by_the_lowest_three_branches_in_100_nm_grains": 24, "lattice_thermal_diffusivity_mm2_per_s": 26, "isochoric_heat_capacity_MJ_per_m3_K": 1.87, "heat_carriers": {"median_free_path_nm": 210, "median_speed_km_per_s": 2.7, "median_lifetime_ps": 59, "percent_of_heat_capacity_that_carries_half_the_heat": 4.1}, "heat_carriers_along_the_best_direction": {"median_speed_km_per_s": 2.3, "median_lifetime_ps": 58, "percent_of_heat_capacity_that_carries_half_the_heat": 2.4}, "heat_carriers_along_the_worst_direction": {"median_speed_km_per_s": 1.3, "median_lifetime_ps": 210, "percent_of_heat_capacity_that_carries_half_the_heat": 0.04}, "frequency_below_which_heat_is_carried_cm-1": {"50%": 76, "90%": 126}, "percent_of_heat_by_frequency_cm-1": {"0 to 20": 2, "20 to 40": 13, "40 to 60": 16, "60 to 80": 20, "80 to 100": 17, "100 to 120": 18, "120 to 140": 10, "over 140": 4}, "percent_of_heat_by_branch": {"1": 8, "2": 6, "3": 8, "4": 8, "5": 6, "6": 7, "7 to 36": 58}, "modes_that_carry_the_most_heat": [{"branch": 8, "at": "q = (1/15, 0, 0)", "equivalent_wavevectors": 6, "frequency_cm-1": 39, "speed_km_per_s": 4.4, "lifetime_ps": 100, "percent_of_heat": 1.5}, {"branch": 9, "at": "q = (1/15, 1/15, 1/3)", "equivalent_wavevectors": 12, "frequency_cm-1": 64, "speed_km_per_s": 4.0, "lifetime_ps": 89, "percent_of_heat": 1.4}, {"branch": 10, "at": "q = (1/15, 1/15, 1/3)", "equivalent_wavevectors": 12, "frequency_cm-1": 65, "speed_km_per_s": 3.9, "lifetime_ps": 83, "percent_of_heat": 1.1}, {"branch": 11, "at": "q = (1/15, 0, 0)", "equivalent_wavevectors": 6, "frequency_cm-1": 45, "speed_km_per_s": 4.8, "lifetime_ps": 97, "percent_of_heat": 0.9}, {"branch": 1, "at": "q = (1/15, 0, 0)", "equivalent_wavevectors": 6, "frequency_cm-1": 14, "speed_km_per_s": 2.0, "lifetime_ps": 180, "percent_of_heat": 0.9}, {"branch": 11, "at": "q = (2/15, 1/15, 0)", "equivalent_wavevectors": 12, "frequency_cm-1": 102, "speed_km_per_s": 3.7, "lifetime_ps": 65, "percent_of_heat": 0.9}, {"branch": 11, "at": "q = (1/15, 2/15, 1/3)", "equivalent_wavevectors": 12, "frequency_cm-1": 102, "speed_km_per_s": 3.7, "lifetime_ps": 64, "percent_of_heat": 0.9}, {"branch": 11, "at": "q = (2/15, 1/15, 1/3)", "equivalent_wavevectors": 12, "frequency_cm-1": 102, "speed_km_per_s": 3.7, "lifetime_ps": 64, "percent_of_heat": 0.9}], "heat_capacity_weighted_anharmonic_linewidth_percent_of_frequency": 0.21, "cubic_forces_at_classical_thermal_displacements_percent_of_harmonic": 12, "four_phonon_percent_of_heat_carrying_phonons_scattering": 2, "tunnelling_percent_of_conductivity": 0}, "ground_state": {"method": "r²SCAN+rVV10", "program": "dft", "energy_above_hull_meV_per_atom": 12, "magnetic_order": "none"}, "notes_on_the_results": {"notes": ["The conductivity would be 4% higher without four-phonon scattering, and 21% lower in the relaxation-time approximation.", "Our own correction for the longest sound waves, which phono3py's mesh samples poorly, gives 4% of the conductivity.", "By the fitted force constants, the lowest optical mode at Γ is 16 cm⁻¹, moving the atoms mostly perpendicular to c, with 48% of its kinetic energy on Se (11% on Se1 and 11% on Se2), 40% on W (26% on W3) and 11% on Mo; and the lowest mode of the waves that double the cell, at A, is 8 cm⁻¹, moving the atoms mostly perpendicular to c, with 52% of its kinetic energy on W (24% on W2 and 24% on W3) and 45% on Se (11% on Se5 and 10% on Se6). Under 40 cm⁻¹ the fit can be off by tens of cm⁻¹, and can hide a weak instability. A mode can be low because its atoms are heavy, so these shares needn't show which atom is held most loosely.", "A separate calculation of its harmonic spectrum, by frozen waves, found no imaginary mode at its own wavevectors.", "The remaining notes are on the crystal's structure and ground state.", "At its size, the gap in r²SCAN+rVV10 is typically 20 to 40% too narrow, by our tests, and can be under half the real one."]}, "run_times": {"this_property": ["Drawing of randomly displaced supercells: 2 s on 4 vCPUs (AMD EPYC).", "r²SCAN+rVV10 single point, 122 runs: from 7 s (36 atoms, 9 k-points) to 34 s (60 atoms, 12 k-points) on 16 vCPUs (AMD EPYC), summing to 35 min.", "r²SCAN DFPT permittivity and Born charges with their ground state (12 atoms, 225 k-points, further k-points of its own for the field's response): 70 s on 16 vCPUs (AMD EPYC).", "phono3py and FourPhonon, phonon Boltzmann transport with three-phonon scattering and randomly sampled four-phonon processes, after a fit of force constants to given forces (12 atoms, 675 three-phonon q-points): 5.6 min on 16 vCPUs (AMD EPYC).", "Together these used 11 vCPU-hours."]}}